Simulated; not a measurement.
{"formula": "Ag4ZnIn", "space_group": "C2/m", "property": "relaxed structure and formation energy", "method": {"name": "r²SCAN", "program": "dft", "known_error": "On alloys and other crystals with few anions or none in our tests, it missed measured formation enthalpies by 0.05 eV per atom and volumes by 1.5% on average. Its competing phases and elements may have used any of our builds. Put on one zero, their energies agreed within 0.13 meV per atom in nine of ten, but about one magnetic run in fifty ended in another state."}, "notes": ["DFT took every step of the relaxation. No distortion of lower symmetry was looked for, except any that an order of spins or orbitals brings, so the crystal may be unstable against one.", "The hull is built from a list of measured and predicted phases of these elements, in the same method. Most of those were relaxed by a learned potential and then loosely by DFT, which in a few left the potential's cell as it was.", "In our tests the cohesive energies of 22 transition metals missed by 0.4 eV per atom on average, and a compound carries its elements' errors in proportion.", "The states at the Fermi level are averaged over about 0.1 eV.", "A label such as Ag1 counts that element's sites, in the structure's order.", "The formation energy is relative to fcc Ag, hcp Zn and tetragonal In."], "caution": "Some of these results are doubtful; see the notes after them.", "values": {"formation_energy_eV_per_atom": -0.022, "energy_above_hull_meV_per_atom": 30, "cohesive_energy_eV_per_atom": 2.58, "band_gap_eV": 0.0, "states_at_fermi_level_per_eV_per_atom": 0.22, "unenhanced_sommerfeld_coefficient_mJ_per_K2_per_mol_of_atoms": 0.52, "density_g_per_cm3": 9.64, "volume_Å3_per_atom": 17.55, "magnetic_order": "none", "dimensions_of_bonding": 3, "is_polar": false, "nearest_neighbours_Å": {"Ag–Zn": 2.66, "Ag–In": 2.83}, "neighbours": {"Ag1": "1 Zn at 2.66 Å, 2 In at 2.83 Å and 7 Ag at 2.84 to 3.09 Å", "Ag2": "2 Zn at 2.73 Å, 8 Ag at 2.88 to 3.09 Å and 3 In (1 at 2.89 and 2 at 3.27 Å)", "Zn": "6 Ag (2 at 2.66 and 4 at 2.73 Å) and 2 In at 2.88 Å", "In": "12 Ag (6 at 2.83 to 2.89 and 6 at 3.27 to 3.34 Å) and 2 Zn at 2.88 Å"}, "lowest_mixture_of_other_formulas": [{"formula": "Ag3In", "space_group": "Pmmn", "share_of_atoms": 0.667, "formation_energy_eV_per_atom": -0.054, "structure_is_by_analogy": true}, {"formula": "Ag6Zn7", "space_group": "R-3m", "share_of_atoms": 0.271, "formation_energy_eV_per_atom": -0.052, "structure_is_from": "Alexandria"}, {"formula": "Ag2Zn", "space_group": "P-62m", "share_of_atoms": 0.062, "formation_energy_eV_per_atom": -0.038, "structure_is_from": "Alexandria"}], "energy_above_that_mixture_meV_per_atom": 30}, "structure": {"cell": {"a": 9.753, "b": 4.549, "c": 5.762, "beta": 124.52}, "sites": [["Ag", "4i", 0.3184, 0, 0.1775], ["Ag", "4i", 0.3475, 0, 0.703], ["Zn", "2a", 0, 0, 0], ["In", "2c", 0, 0, 0.5]], "relaxed_in": "r²SCAN", "before_relaxation": {"source": "a calculated one from the Alexandria database", "space_group": "P-1", "cell": {"a": 4.625, "b": 5.4, "c": 5.494, "alpha": 95.79, "beta": 114.2, "gamma": 113.26}, "sites": [["Ag", "2i", 0.1406, 0.4595, 0.821], ["Ag", "2i", 0.3583, 0.0094, 0.7024], ["Zn", "1a", 0, 0, 0], ["In", "1h", 0.5, 0.5, 0.5]]}}, "notes_on_the_results": {"notes": ["The crystal's relaxation began in space group P-1 with 6 atoms in the primitive cell, and ended within 0.03 Å of the higher symmetry of space group C2/m.", "Started from a learned potential's guess instead, DFT relaxes the crystal into another form, which isn't clearly lower.", "Another structure of this formula, one from Alexandria in space group P-1, lies 1 meV per atom above the crystal, which counts as a tie, and has nearly the same volume.", "No lower state came from starting with parallel spins."]}, "run_times": {"relaxation_and_ground_state": ["The learned potential PET-MAD, first guess at the structure, which DFT may not use (6 atoms): 14 s on 4 vCPUs (AMD EPYC).", "r²SCAN single point, 8 runs (6 atoms): from 7 s (336 k-points, light settings) to 42 s (336 k-points, spin-polarised, light settings) on 4 vCPUs, summing to 2.4 min.", "r²SCAN relaxation, 4 runs (6 atoms): from 10 s (150 k-points, 4 steps) to 41 s (392 k-points, 8 steps) on 4 vCPUs (Intel Xeon 6975P-C), summing to 1.9 min.", "r²SCAN relaxation, 2 runs (6 atoms): 50 s (891 k-points, 7 steps) and 54 s (840 k-points, 10 steps) on 16 vCPUs.", "r²SCAN single point with band energies (6 atoms, 504 k-points, bands at 1,114 k-points): 23 s on 16 vCPUs (AMD EPYC).", "Together these used 52 vCPU-minutes."]}}